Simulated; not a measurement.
{"material": "amorphous SiO₂/largely crystalline HfO₂ with an oxide layer of 75% Pm and 25% Sn", "family": "dipole layers between amorphous silica and largely crystalline hafnia", "design": {"dopant": "Sn", "codopant": "Pm", "share": 75}, "added_cations_1e14_per_cm2": {"Pm": 5.44, "Sn": 1.81}, "method": "Learned potentials made this structure. NEP89 quenched the two films, and PET-MAD relaxed them, and then, with every mass set to 25 u, melted the middle of the stack at 5000 K, held it at 3200 K for 4.5 ps, cooled it to 1400 K in 9 ps and then to 100 K, and relaxed it. r²SCAN in our DFT code at 500 eV (PAW, Γ point, dipole correction) then relaxed it for up to 12 steps, towards 0.12 eV/Å. Atoms tagged 0 stayed where the potentials put them, and those tagged 2 moved as one body. The undoped stacks' and crystalline oxides' values were calculated beforehand in our DFT code, with the same PAW files. A threshold shift is the vacuum step of a blank, which is the same stack with a layer of HfO₂, less this stack's. The learned potential is poor for open 4f shells, so it melted La in place of Pm, and only the DFT relaxation tells the two apart. There Pm is trivalent, with its 4f electrons held in the core, so their levels are left out of the gap.", "check_against_measurements": "This method missed its check: for six elements, differences between mean shifts were 0.32 V off, where 0.25 was allowed and predicting no change gives 0.44. That supports a large change's direction, and not its size. The other quantities are unchecked. No measured shift was compared for Pm. No measured shift was compared for Sn.", "limits": "There is no silicon channel, gate metal or fixed charge, and the layer was put at the interface by hand. The potentials have no explicit long-range electrostatics. PET-MAD's energies favour large dipoles more than r²SCAN's do, so it probably exaggerates differences between layers. The slab's free faces can set its gap. The melt's height is fixed by an assumed volume for each oxide, which the added thickness mostly repeats.", "note": "This is one small glass. Its step scatters from glass to glass by 0.6 to 1.2 V, depending on the layer, so only the mean of many is a prediction. A state's shares are as our DFT code divides it among the atoms, and another division would give other shares.", "caution": "Some of these results are doubtful; see the notes after them.", "zero_of_the_shifts": "The blank only adds HfO₂ to HfO₂, which should shift nothing, yet its vacuum step lies 0.26 ± 0.05 V from that of the stack with no layer, for an unknown cause. So the zero of these shifts is unsure by about that much, and those from the blank were mostly more negative than the measured ones.", "threshold_shift_of_all_cells_V": {"mean": -0.425, "standard_error": 0.08, "cells": 123, "mean_from_the_stack_with_no_layer": -0.168}, "r2SCAN": {"vacuum_step_hafnia_less_silica_eV": -1.667, "slab_gap_eV": 3.543, "highest_filled_state_shares": {"Si": 0.02, "O": 0.94, "Hf": 0.01, "Pm": 0.02, "Sn": 0.0}, "lowest_empty_state_shares": {"Si": 0.03, "O": 0.6, "Hf": 0.03, "Pm": 0.03, "Sn": 0.31}, "threshold_shift_V": 0.123, "largest_force_left_eV_per_angstrom": 2.922, "dopants": {"Pm": {"effective_coordination_number": 5.7, "oxygen_bond_angstrom": 2.361, "share_of_its_oxygens_on_Si": 0.29, "share_of_its_oxygens_on_Hf": 0.71}, "Sn": {"effective_coordination_number": 4.01, "oxygen_bond_angstrom": 1.98, "share_of_its_oxygens_on_Si": 0.38, "share_of_its_oxygens_on_Hf": 0.38}}, "Si_O_Si_bridges": 43, "oxygens_on_one_Si": 10, "O_O_bonds": 0}, "structure_from_the_learned_potentials": {"cell_angstrom": [10.5, 10.5, 29.0], "elements": "Si O Si Si Si O O O O Si O O Si O O O O O Si O O Si O O Si Si O Si O Si O O O O Si O O Si O Si O O O Si Si O Si Si Si O Si O O O Si O O O O O O O O Si O O O O O Si O O Hf O Hf O O O O O O Hf O O O Hf Hf O Hf O O Hf Hf Hf O O Hf O Hf O O Hf Hf Hf O Hf O O O Hf O O Hf Hf Hf O O O O O O Hf O O Hf O O O O O O O O O O Hf O O Hf Hf O O O O Pm Sn O O O Pm Sn O O O O Pm O O Pm O Pm O O Pm O", "tags": "000010011100010000011100110110011101101110000110110000111001101111001000221212122212212122222111211121122122221122122121122111222221111112111111111111111111111111111", "positions_angstrom": [[8.664, 9.329, 6.035], [10.185, 8.838, 5.974], [7.684, 6.596, 5.888], [7.259, 2.282, 8.314], [8.878, 8.512, 10.915], [2.057, 10.131, 5.956], [5.978, 1.662, 7.521], [2.632, 5.239, 10.662], [1.275, 7.454, 15.845], [2.763, 2.363, 8.925], [9.453, 3.037, 5.042], [3.985, 9.291, 7.432], [4.941, 5.082, 6.062], [10.438, 0.11, 9.214], [10.035, 4.465, 7.291], [1.264, 8.725, 8.02], [8.048, 9.364, 7.556], [1.68, 3.224, 8.088], [7.469, 8.053, 8.355], [3.676, 7.425, 11.629], [3.559, 7.261, 9.115], [3.424, 9.048, 11.28], [6.226, 5.941, 5.545], [8.746, 0.332, 5.425], [5.246, 4.358, 8.992], [3.787, 6.315, 10.412], [8.416, 2.32, 7.199], [9.252, 0.775, 10.137], [4.136, 3.181, 9.169], [5.539, 1.998, 5.975], [4.389, 0.881, 5.704], [0.719, 6.429, 12.095], [10.261, 8.165, 10.138], [7.894, 1.337, 9.469], [3.386, 0.126, 6.746], [3.34, 9.595, 12.805], [0.325, 5.019, 9.678], [2.026, 5.938, 5.909], [8.841, 10.118, 11.191], [2.795, 4.726, 15.467], [6.728, 3.683, 8.949], [6.88, 1.986, 5.052], [7.811, 8.13, 5.287], [4.512, 8.522, 8.733], [0.859, 4.606, 8.205], [9.991, 2.005, 10.873], [0.953, 2.288, 11.489], [1.22, 8.806, 6.399], [1.063, 5.262, 11.103], [5.133, 5.425, 10.23], [9.922, 4.499, 5.662], [8.8, 5.603, 5.266], [1.813, 5.718, 7.51], [5.887, 7.891, 8.214], [8.253, 8.199, 13.74], [0.857, 3.87, 11.971], [3.034, 5.43, 16.92], [4.932, 5.23, 7.665], [3.539, 5.602, 5.443], [1.989, 9.364, 10.56], [1.051, 1.684, 13.002], [0.9, 5.006, 5.146], [4.544, 9.414, 10.136], [0.779, 9.223, 9.46], [7.708, 8.088, 9.909], [8.554, 7.7, 12.226], [4.967, 3.49, 5.751], [1.839, 7.519, 5.656], [9.762, 8.32, 14.425], [8.409, 1.913, 5.628], [7.998, 6.759, 7.503], [3.024, 1.074, 7.989], [6.262, 5.208, 22.432], [7.374, 3.458, 22.142], [7.382, 1.598, 18.636], [10.095, 10.455, 21.944], [0.781, 1.658, 20.178], [7.705, 1.708, 23.956], [6.099, 6.883, 18.202], [4.896, 1.705, 23.908], [10.094, 3.45, 21.94], [3.598, 10.455, 23.531], [7.674, 5.345, 16.618], [2.126, 10.454, 22.139], [7.376, 10.46, 22.143], [2.161, 8.513, 17.24], [1.01, 1.705, 22.421], [3.564, 5.41, 19.862], [1.012, 8.705, 22.424], [2.454, 8.706, 23.954], [2.453, 1.708, 23.947], [8.85, 3.455, 23.529], [1.012, 5.204, 22.422], [7.442, 5.158, 18.68], [8.454, 3.372, 18.094], [7.125, 1.693, 16.435], [6.263, 8.709, 22.43], [9.004, 0.352, 18.09], [10.133, 7.018, 19.872], [8.804, 5.036, 20.12], [4.846, 10.458, 21.948], [4.804, 6.993, 19.78], [1.997, 5.015, 18.641], [8.849, 10.457, 23.531], [7.707, 5.206, 23.958], [9.906, 3.35, 19.811], [10.148, 1.706, 23.901], [4.896, 5.206, 23.907], [2.124, 6.955, 22.14], [6.26, 1.708, 22.432], [3.186, 3.151, 15.687], [10.27, 1.998, 15.709], [3.599, 6.954, 23.532], [3.596, 3.455, 23.531], [10.182, 10.417, 19.755], [10.093, 6.954, 21.94], [4.896, 8.705, 23.904], [5.948, 8.604, 20.286], [2.453, 5.205, 23.953], [5.826, 1.822, 20.179], [8.111, 8.584, 16.695], [8.852, 6.955, 23.532], [7.706, 8.711, 23.958], [0.994, 6.901, 18.309], [4.712, 3.588, 19.798], [6.37, 10.333, 18.381], [4.845, 6.955, 21.948], [10.148, 5.203, 23.897], [4.845, 3.455, 21.949], [2.125, 3.457, 22.136], [10.148, 8.7, 23.9], [3.575, 5.656, 14.4], [1.145, 9.994, 18.187], [8.833, 8.801, 19.91], [3.039, 3.115, 18.905], [7.414, 8.607, 18.536], [0.568, 3.706, 18.132], [7.374, 6.959, 22.148], [7.898, 3.52, 15.899], [5.037, 2.274, 16.17], [8.705, 6.799, 18.431], [0.78, 8.691, 20.381], [6.056, 5.22, 20.251], [0.804, 5.2, 20.324], [5.636, 6.383, 15.611], [3.772, 10.063, 14.777], [8.972, 3.943, 14.284], [4.94, 1.058, 14.622], [1.212, 4.726, 14.949], [4.365, 10.439, 19.541], [0.261, 3.145, 14.17], [5.874, 3.499, 18.132], [2.135, 2.011, 10.415], [4.023, 1.031, 17.408], [3.994, 8.316, 15.67], [9.551, 6.749, 16.162], [6.029, 3.861, 15.295], [8.687, 1.728, 20.152], [1.68, 1.687, 17.335], [2.062, 10.154, 15.748], [8.876, 10.466, 15.642], [7.466, 6.974, 14.46], [7.572, 9.629, 13.959], [1.896, 7.385, 13.735], [3.592, 8.24, 18.725]]}, "structure_after_r2SCAN": {"cell_angstrom": [10.5, 10.5, 29.0], "elements": "Si O Si Si Si O O O O Si O O Si O O O O O Si O O Si O O Si Si O Si O Si O O O O Si O O Si O Si O O O Si Si O Si Si Si O Si O O O Si O O O O O O O O Si O O O O O Si O O Hf O Hf O O O O O O Hf O O O Hf Hf O Hf O O Hf Hf Hf O O Hf O Hf O O Hf Hf Hf O Hf O O O Hf O O Hf Hf Hf O O O O O O Hf O O Hf O O O O O O O O O O Hf O O Hf Hf O O O O Pm Sn O O O Pm Sn O O O O Pm O O Pm O Pm O O Pm O", "tags": "000010011100010000011100110110011101101110000110110000111001101111001000221212122212212122222111211121122122221122122121122111222221111112111111111111111111111111111", "positions_angstrom": [[8.664, 9.329, 6.035], [10.185, 8.838, 5.974], [7.684, 6.596, 5.888], [7.259, 2.282, 8.314], [8.866, 8.522, 10.956], [2.057, 10.131, 5.956], [5.978, 1.662, 7.521], [2.698, 5.164, 10.563], [1.461, 7.281, 15.699], [2.789, 2.371, 8.898], [9.453, 3.037, 5.042], [3.985, 9.291, 7.432], [4.941, 5.082, 6.062], [10.42, 0.061, 9.246], [10.035, 4.465, 7.291], [1.264, 8.725, 8.02], [8.048, 9.364, 7.556], [1.68, 3.224, 8.088], [7.469, 8.053, 8.355], [3.705, 7.337, 11.547], [3.559, 7.238, 9.044], [3.456, 8.993, 11.283], [6.226, 5.941, 5.545], [8.746, 0.332, 5.425], [5.272, 4.35, 8.977], [3.814, 6.272, 10.322], [8.416, 2.32, 7.199], [9.268, 0.776, 10.171], [4.171, 3.17, 9.127], [5.539, 1.998, 5.975], [4.389, 0.881, 5.704], [0.967, 6.363, 12.183], [10.28, 8.136, 10.245], [7.922, 1.352, 9.471], [3.386, 0.126, 6.746], [3.588, 9.438, 12.798], [0.356, 5.022, 9.693], [2.026, 5.938, 5.909], [8.837, 10.127, 11.231], [3.061, 4.17, 15.505], [6.754, 3.691, 8.922], [6.88, 1.986, 5.052], [7.811, 8.13, 5.287], [4.512, 8.522, 8.733], [0.859, 4.606, 8.205], [10.042, 1.991, 10.892], [1.049, 2.242, 11.435], [1.22, 8.806, 6.399], [1.148, 5.196, 11.117], [5.188, 5.42, 10.2], [9.922, 4.499, 5.662], [8.8, 5.603, 5.266], [1.813, 5.718, 7.51], [5.887, 7.891, 8.214], [8.082, 8.012, 13.802], [1.034, 3.784, 11.944], [3.398, 5.064, 16.842], [4.932, 5.23, 7.665], [3.539, 5.602, 5.443], [2.027, 9.338, 10.545], [1.296, 1.43, 12.826], [0.9, 5.006, 5.146], [4.557, 9.381, 10.123], [0.78, 9.184, 9.496], [7.74, 8.112, 9.893], [8.344, 7.707, 12.221], [4.967, 3.49, 5.751], [1.839, 7.519, 5.656], [9.574, 8.277, 14.347], [8.409, 1.913, 5.628], [7.998, 6.759, 7.503], [3.024, 1.074, 7.989], [6.647, 4.762, 22.345], [7.759, 3.012, 22.054], [7.749, 1.162, 18.63], [10.48, 10.01, 21.857], [1.169, 1.216, 20.062], [8.09, 1.263, 23.868], [6.431, 6.442, 18.063], [5.281, 1.26, 23.82], [10.479, 3.005, 21.853], [3.983, 10.01, 23.444], [8.1, 4.966, 16.475], [2.511, 10.009, 22.052], [7.761, 10.015, 22.055], [2.506, 8.126, 17.22], [1.396, 1.26, 22.334], [3.974, 4.987, 19.771], [1.397, 8.26, 22.336], [2.839, 8.261, 23.866], [2.838, 1.262, 23.86], [9.235, 3.01, 23.442], [1.397, 4.758, 22.335], [7.841, 4.776, 18.593], [8.832, 2.928, 18.017], [7.421, 1.239, 16.454], [6.648, 8.264, 22.343], [9.36, -0.062, 18.042], [10.54, 6.577, 19.76], [9.211, 4.627, 20.001], [5.231, 10.013, 21.861], [5.179, 6.553, 19.717], [2.37, 4.583, 18.581], [9.234, 10.012, 23.444], [8.092, 4.761, 23.871], [10.306, 2.903, 19.724], [10.533, 1.261, 23.813], [5.282, 4.761, 23.819], [2.51, 6.51, 22.053], [6.645, 1.263, 22.344], [3.39, 2.594, 15.825], [11.08, 1.106, 15.842], [3.984, 6.509, 23.445], [3.981, 3.01, 23.444], [10.567, 9.963, 19.69], [10.478, 6.509, 21.853], [5.281, 8.26, 23.816], [6.372, 8.147, 20.2], [2.838, 4.76, 23.865], [6.21, 1.372, 20.117], [8.434, 8.312, 16.688], [9.237, 6.51, 23.444], [8.091, 8.266, 23.87], [1.384, 6.438, 18.21], [5.12, 3.154, 19.725], [6.773, 9.878, 18.344], [5.23, 6.51, 21.86], [10.533, 4.758, 23.81], [5.23, 3.01, 21.861], [2.51, 3.012, 22.048], [10.533, 8.255, 23.812], [3.931, 4.893, 14.342], [1.551, 9.59, 18.101], [9.23, 8.362, 19.862], [3.382, 2.734, 18.949], [7.794, 8.152, 18.535], [0.986, 3.221, 18.062], [7.759, 6.514, 22.06], [8.13, 3.072, 15.951], [5.289, 1.772, 16.16], [9.094, 6.419, 18.301], [1.165, 8.239, 20.286], [6.473, 4.815, 20.173], [1.196, 4.746, 20.239], [5.889, 5.722, 15.607], [4.8, 9.323, 14.445], [9.317, 2.86, 14.435], [5.319, 0.656, 14.605], [1.483, 4.212, 15.025], [4.891, 9.932, 19.499], [0.737, 2.441, 14.437], [6.297, 3.142, 18.093], [2.19, 1.939, 10.342], [4.464, 0.756, 17.698], [4.672, 7.395, 14.427], [9.707, 6.627, 15.955], [6.244, 3.435, 15.339], [9.074, 1.294, 20.113], [2.202, 1.259, 17.611], [3.478, 9.218, 16.039], [9.142, 10.179, 15.756], [7.616, 6.693, 14.509], [7.225, 9.265, 14.178], [2.601, 6.74, 13.748], [3.971, 7.848, 18.783]]}, "notes_on_the_results": {"known_limit": "Where our DFT code holds a lanthanide's 4f shell in the core, it uses pslibrary's PAW files with an added f projector. That projector was set by agreement with VASP, so a repeat in VASP isn't wholly independent. "}, "run_times": ["melt and quench of 2 cells with the learned potential PET-MAD, 64 runs (165 atoms): 2,199 to 6,314 s each on 4 vCPUs (AMD EPYC, Intel Xeon).", "r²SCAN relaxation in our DFT code, 126 runs (165 atoms): 157 to 1,215 s each on 16 vCPUs (AMD EPYC, Intel Xeon).", "HSE06 single point in our DFT code, 4 runs (165 atoms): 413 to 1,012 s each on 16 vCPUs (AMD EPYC, Intel Xeon)."]}